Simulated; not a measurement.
{"formula": "Yb3Fe5O12", "space_group": "Ia-3d", "property": "magnetic ground state among collinear orders", "method": {"name": "r²SCAN+U (U = 2.5 eV on Fe)", "program": "dft", "known_error": "On oxides and halides with a U in our tests, it told rightly whether a magnet has a net moment or is an antiferromagnet in 158 of 184, missed measured ordered moments by 0.3 μB on average, and gave an order to 10 of 11 that really have none."}, "notes": ["The moments are spins alone, and a site's is that within a sphere whose radius is about 0.4 of its atom's shortest bond.", "A label such as Fe1 counts that element's sites, in the structure's order.", "The values with spin–orbit coupling rest on a further run, with no atom moved and the spins started along c. All the others leave it out.", "r²SCAN binds trivalent Yb too weakly, by about 0.6 eV for each Yb atom beyond its usual error, and divalent YbCl₂ by 0.4, in our tests against measurement. It also puts Yb's filled 4f levels too high, which narrows the gap of a compound of divalent Yb or closes it.", "Beside the open 4f shell of trivalent Ce, Eu or Yb, the gap in r²SCAN+U usually opens at the 4f levels, and was 4 to 8 times too narrow in our tests on five oxides."], "caution": "Some of these results are doubtful; see the notes after them.", "structure": {"cell": {"a": 12.296}, "sites": [["Yb", "24c", 0.125, 0, 0.25], ["Fe", "16a", 0, 0, 0], ["Fe", "24d", 0.375, 0, 0.25], ["O", "96h", 0.0265, 0.0587, 0.6511]], "relaxed_in": "r²SCAN+U (U = 2.5 eV on Fe)", "starting_structure": "a calculated one from the Materials Project"}, "values": {"magnetic_order": "ferrimagnetic", "kind_of_order_is_decided_in_this_method": true, "net_moment_μB_per_formula_unit": 2.0, "magnetisation_T": 0.1, "site_moments_μB": {"Yb": -0.89, "Fe1": -3.97, "Fe2": 3.69, "O": 0.05}, "with_spin_orbit": {"sizes_of_spin_moments_μB": {"Yb": 0.82, "Fe": {"from": 3.69, "to": 3.97}}, "net_spin_moment_μB_per_formula_unit": 2.23}, "without_it_on_the_same_k_points": {"sizes_of_spin_moments_μB": {"Yb": 0.89, "Fe": {"from": 3.69, "to": 3.97}}, "net_spin_moment_μB_per_formula_unit": 2.0}, "list_of_orders": [{"order": "the ground state's order (spins opposed in all of the Fe1–Fe2 pairs at 3.45 Å and all of the Fe2–Yb pairs at 3.08 Å)", "energy_meV_per_magnetic_atom": -119}, {"order": "spins opposed in all of the Fe1–Fe2 pairs at 3.45 Å and none of the Fe2–Yb pairs at 3.08 Å", "energy_meV_per_magnetic_atom": -114}, {"order": "spins opposed in 5/6 of the Fe1–Fe2 pairs at 3.45 Å and 5/6 of the Fe2–Yb pairs at 3.08 Å", "energy_meV_per_magnetic_atom": -103}, {"order": "Fe opposed to Yb (spins opposed in none of the Fe1–Fe2 pairs at 3.45 Å and all of the Fe2–Yb pairs at 3.08 Å)", "energy_meV_per_magnetic_atom": -8.7}, {"order": "parallel spins", "energy_meV_per_magnetic_atom": 0}]}, "measured": ["Measured: saturation magnetisation 0.15 T (garnet, 293 K).", "Measured: saturation magnetisation 0.163 T (garnet, 298 K).", "Measured: saturation moment per atom 0.00345 μB (garnet, 0 K)."], "ground_state": {"method": "r²SCAN+U", "program": "dft", "energy_above_hull_meV_per_atom": 0}, "notes_on_the_results": {"notes": ["By their coarse meshes of k-points, the list's energies can be several meV off.", "Fe spins are opposed in all of the Fe1–Fe2 pairs at 3.44 Å and in none of the Fe2–Fe2 pairs at 3.76 Å.", "This is the lowest state found from 80 collinear starts. The list's distances and energies, per Yb or Fe atom, are from rougher runs with fewer k-points, on the structure relaxed from parallel spins. With the two compared states relaxed and with the full k-points, this state lies 124 meV per Yb or Fe atom below parallel spins. The list leaves out further states, from −97 up.", "The electrons with a U may settle in several states, and this is the lowest that a search found in this cell.", "The ground state's band edges weren't searched for again with spin–orbit coupling, so its gap with that may be too wide."]}}